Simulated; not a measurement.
{"formula": "Cs(NH3)NH2", "space_group": "Pnma", "property": "point defect", "of": {"defect": "interstitial N"}, "method": {"name": "r²SCAN supercell at one k-point, searched from several starting structures in PBEsol, corrected for its size, and set against HSE06's band edges", "program": "VASP 6.6.1, with our DFT code for the band edges and the permittivity, and pydefect 0.10.1 for the correction"}, "notes": ["Charges from +3 to −3 were calculated, in a supercell of 128 atoms whose images lie 12.2 Å apart. There, at one mean-value k-point, away from Γ, VASP relaxed 21 defect structures with PBEsol, and then, with r²SCAN, the best at each charge that the defect held. A relaxation stops, often at its first step in the second functional, once it is predicted to gain under 4 meV more in the first or 8 meV in the second, and that gain is counted. One that runs out of steps may have up to 50 meV left. The size correction (after Kumagai and Oba) uses a static permittivity of 5.5 to 9.7 by axis.", "Each charge's spin was chosen at a k-point that splits degenerate levels, and in PBEsol unless another came close there, so a higher one may be the true one. Only its likeliest places were calculated, so a lower one may have been missed. Only the nearest neighbours are listed, so longer bonds may be left out.", "The remaining notes are on the crystal's structure and ground state.", "The gap in r²SCAN is typically 20 to 30% too narrow, by our tests."], "caution": "Some of these results are doubtful; see the notes after them.", "structure": {"cell": {"a": 7.167, "b": 5.336, "c": 9.915}, "sites": [["Cs", "4c", 0.2205, 0.25, 0.071], ["N", "4c", 0.1426, 0.25, 0.376], ["N", "4c", 0.4945, 0.25, 0.7398], ["H", "4c", 0.1252, 0.25, 0.4784], ["H", "4c", 0.1362, 0.25, 0.756], ["H", "4c", 0.2849, 0.25, 0.3667], ["H", "8d", 0.0488, 0.5933, 0.2928]], "relaxed_in": "r²SCAN", "starting_structure": "a calculated one from the Materials Project"}, "values": {"stable_charges": null, "transition_levels": null, "formation_energy_with_fermi_level_at_valence_band_top_eV": null, "formation_energy_with_fermi_level_in_mid_gap_eV": null}, "ground_state": {"method": "r²SCAN", "program": "our DFT code", "energy_above_hull_meV_per_atom": 0, "magnetic_order": "none"}, "notes_on_the_results": {"notes": ["The band edges are HSE06's, by our DFT code, 3.9 eV apart. Aligned by the mean electrostatic potential, HSE06's valence-band top lies 0.62 eV below r²SCAN's, and its conduction-band bottom 0.17 eV above r²SCAN's, whose gap is 3.14 eV with the supercell's settings. Unless it is said below, a deep level stays put while those edges move, so its depth changes by that edge's shift.", "The defect's levels aren't settled, since at a charge of +3 and −3 a run didn't finish or didn't settle.", "The study goes on without counting those runs of the defect, so none of the numbers below is settled. That leaves no calculated state at a charge of +3 and −3, though one there may be stable. It may lie far lower, so any formation energy below may be far too high, and any charge beyond those that were calculated is a guess. As the Fermi level rises through the gap, the defect's charge goes from +2 to 0, then −1. (+2/0) lies 2.15 eV above the valence-band top and 1.78 eV below the conduction-band bottom. It takes more than one electron at once (negative U), and there the charge +1 lies 0.61 eV higher. (0/−1) lies 3.40 eV above the valence-band top and 0.53 eV below the conduction-band bottom.", "At a charge of −1, it has 1 H at 1.04 Å, and 2 H atoms have moved 0.9 Å off their sites. At a charge of 0, with one unpaired electron and 96% of the atoms' spin on two N, it has 1 H at 1.03 Å, and one H atom has moved 0.9 Å away from it. At a charge of +2, with one unpaired electron and 93% of the atoms' spin on two N, it has 1 N at 1.19 Å, and 2 H atoms have moved 2.7 to 3.3 Å off their sites.", "Formation energy, not settled: 1.95 eV with the Fermi level in mid-gap (−1.98 eV at the valence-band top and 1.78 eV at the conduction-band bottom), with a chemical potential, counted from the element at 0 K, of −0.85 eV for N, in equilibrium with solid Cs₃(NH₃)₂(NH₂)₃ (structure by analogy) and solid Cs₃(NH₃)₄H₃ (structure by analogy). By these energies the crystal can't form from H₂ and N₂ at 1000 K and 1 bar (−0.71 eV for H and −1.03 eV for N), so the growth that needs the least of those gases is taken, whether or not it is the best. Where the energy is below zero, the defect would form until it had moved the Fermi level.", "At a charge of −1 the defect can capture a hole from the valence-band top, which frees 3.40 eV. Its luminescence isn't settled, since its levels aren't, so these numbers are only for information. The atoms then move, by 6.0 amu^½ Å in mass-weighted distance, and give 1.85 eV to phonons, so the emission peaks at 1.54 eV. Of that relaxation, 0.39 eV is the correction for the cell's size, mostly for the ions' polarisation beyond it. The motion and its forces are only those within the cell. By the forces that set off that motion, the phonons' mean energy is 93 meV, and so the Huang–Rhys factor is 20. That makes the band 0.98 eV wide at half its height in the cold, and 1.01 eV at 300 K. The two states' parabolas cross 0.32 eV up, which is the classical barrier to capture without light. Any error in HSE06's gap passes into these energies.", "At a charge of +3 and −3 at least one starting structure didn't settle, or rearranged the whole cell, and is left out.", "The remaining notes are on the crystal's structure and ground state.", "Learned potentials relaxed some other structures of this formula and put them higher, and DFT didn't calculate them, so one may still be lower."], "on_the_method": {"known_error": "This sort of defect wasn't checked systematically, but donors' levels deeper than 0.1 eV were 0.4 eV from measured ones on average, and anion vacancies' 0.6 eV; formation energies were 0.5 eV off for Schottky and Frenkel pairs, nearly all in halides, and a like calculation of neutral oxygen vacancies was 0.8 eV off."}}, "run_times": {"this_property": ["Our DFT code, r²SCAN single point (32 atoms, 36 k-points): 10 s on 4 vCPUs (Intel Xeon).", "Our DFT code, HSE06 single point with band energies (32 atoms, 18 k-points, bands at 2 k-points): 38 s on 16 vCPUs (AMD EPYC).", "Our DFT code, r²SCAN single point with band energies (32 atoms, 64 k-points, bands at 4 k-points): 4 s on 16 vCPUs (AMD EPYC).", "Our DFT code, r²SCAN DFPT Γ-point phonons, permittivity and Born charges with their ground state (32 atoms, 36 k-points, further k-points of its own for the field's response): 45 s on 16 vCPUs (AMD EPYC).", "pydefect, finite-size charge corrections, 22 runs: 1 to 4 s each on 4 vCPUs, summing to 50 s.", "Its runs, timed or not, include those on the perfect crystal, and any on an element, but not those behind its hull of competing phases."]}}